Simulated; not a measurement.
{"formula": "Ca2BeGe2O7", "space_group": "P-42_1m", "property": "lattice thermal conductivity", "of": {"temperature_K": 300}, "method": {"name": "the phonons' Boltzmann equation with three-phonon, four-phonon and isotope scattering, and wave-like tunnelling between branches, on forces from r²SCAN", "program": "The DFT code, phono3py 4.13 and FourPhonon 1.3, with our own scripts for the force constants", "known_error": "In our tests near 300 K, some in PBEsol, crystals that were too anharmonic for this method or had imaginary modes came out at 0.3 to 4 times the measured value."}, "notes": ["The crystal is taken as perfectly ordered, and any mixing of its elements on one kind of site, as in a solid solution, would usually lower the conductivity, and greatly if their masses differ widely.", "An element's sites are numbered in the order in which the structure lists them.", "Wavevectors q are in the reciprocal axes of the conventional cell.", "The remaining notes are on the crystal's structure and ground state.", "The gap in r²SCAN is typically 20 to 30% too narrow, by our tests."], "caution": "Some of these results are doubtful; see the notes after them.", "structure": {"cell": {"a": 7.56, "c": 5.15}, "sites": [["Ca", "4e", 0.163, 0.663, 0.4832], ["Be", "2a", 0, 0, 0], ["Ge", "4e", 0.3481, 0.8481, 0.0294], ["O", "2c", 0, 0.5, 0.8199], ["O", "4e", 0.3605, 0.8605, 0.6953], ["O", "8f", 0.0913, 0.1516, 0.8152]], "relaxed_in": "r²SCAN", "starting_structure": "a guess, made by putting other elements into another crystal's structure, and relaxing or resizing it with learned potentials"}, "values": {"conductivity_W_per_m_K": null}, "ground_state": {"method": "r²SCAN", "program": "dft", "energy_above_hull_meV_per_atom": 0, "magnetic_order": "none"}, "notes_on_the_results": {"notes": ["The conductivity isn't settled, since at 300 K the calculated widths of its phonons are on average 9.9% of their frequencies, and we trust this perturbation theory only up to 8%. Without four-phonon scattering, whose calculated rates are unsure once they are so high, the mean width would be 5.9%. The fitted force constants give no imaginary phonon.", "The solution itself came to 1.39 W/(m K), as a mean over directions. That and the figures below may be far off, and count as no values. In our tests, crystals that were too anharmonic mostly came out at 0.4 to 0.9 times their measured conductivities, but CuI at 4 times. The force constants were fitted to the forces in 58 randomly displaced supercells, with Born charges found by perturbation theory with r²SCAN.", "By direction, the solution came to 1.59 W/(m K) in the plane of a and b, and 0.98 along c.", "The heat capacity is 2.41 MJ/(m³ K). In displacements as large as classical thermal motion's, the cubic forces are 15% of the harmonic ones. The strongest bonds set that figure, which says little of a loosely held atom. Over all the modes, most of which carry little heat, the phonons' widths are on average 9.9% of their frequencies, and would be 5.9% without four-phonon scattering. Four-phonon collisions make 28% of the scattering of those that carry the heat.", "Half of the heat is carried by phonons below 102 cm⁻¹, and nine tenths below 468, in a spectrum that reaches 884 and whose widest gap runs from 585 to 666. Half is carried by free paths of over 1.1 nm, in modes that hold 3.8% of the heat capacity. Half is carried by phonons that are faster than 2.4 km/s, and half by those that live longer than 0.54 ps. These medians follow whichever modes still carry the heat, so more scattering can raise them.", "By frequency, in steps of 100 cm⁻¹ from zero, the shares of the heat are 49, 23, 7, 5, 8, 2 and 2%, with 4% above 700. By branch, counted from the lowest at each wavevector, the first 6 carry 9, 10, 14, 13, 3 and 4%, and the other 66 together 47%.", "These are the 8 modes with the largest shares of the heat on this mesh of 225 wavevectors, each with its number of equivalent wavevectors, its frequency, speed and lifetime, and their joint share: branch 4 at q = (1/5, 0, 0), ×4, 59 cm⁻¹, 5.8 km/s, 4.0 ps, 10.4%; branch 3 at q = (1/5, 1/5, 0), ×4, 45 cm⁻¹, 3.3 km/s, 4.9 ps, 3.4%; branch 2 at q = (1/5, 0, 0), ×4, 38 cm⁻¹, 3.7 km/s, 3.2 ps, 3.2%; branch 3 at q = (0, 0, 1/9), ×2, 50 cm⁻¹, 6.7 km/s, 2.4 ps, 3.0%; branch 1 at q = (2/5, 1/5, 4/9), ×16, 38 cm⁻¹, 4.3 km/s, 0.57 ps, 1.8%; branch 3 at q = (1/5, 1/5, 1/9), ×8, 53 cm⁻¹, 3.0 km/s, 1.8 ps, 1.7%; branch 1 at q = (1/5, 1/5, 0), ×4, 14 cm⁻¹, 8.1 km/s, 0.51 ps, 1.5%; branch 2 at q = (1/5, 1/5, 1/9), ×8, 53 cm⁻¹, 3.6 km/s, 1.1 ps, 1.5%. The modes nearest Γ also stand for the longer waves that the mesh misses, so their shares, and those of the lowest frequencies, depend on the mesh. The four-phonon rates are sampled at random, so the lifetime and share of a mode that is scattered mostly that way can be far off.", "It would be 44% higher without four-phonon scattering, 1% higher with one isotope of each element, and the same by relaxation times. Tunnelling between modes gives 53% of it, or 0.73 W/(m K), which is left out of the shares of the heat above. Our own correction for the longest sound waves, which phono3py's mesh samples poorly, gives 5% of the conductivity. In grains of 100 nm, whose walls scatter every phonon, it is 1.35 W/(m K), or 97% as much. That includes 0.73 W/(m K) of tunnelling, which was calculated again with the walls' scattering added to the modes' widths. Of the heat in those grains, tunnelling aside, half is carried below 110 cm⁻¹ and nine tenths below 476, and the lowest three branches carry 32%. With tunnelling, the conductivity within such a grain is 1.55 W/(m K) along a, 1.55 along b and 0.96 along c. Tunnelling isn't calculated again for the mean values without four-phonon scattering and with one isotope of each element, but is held at 0.73 W/(m K).", "By the fitted force constants, the lowest optical mode at Γ is 75 cm⁻¹, moving the atoms mostly perpendicular to c, with 88% of its kinetic energy on Ca and 10% on O; and the lowest mode of the waves that double the cell, at X, is 36 cm⁻¹, with 56% of its kinetic energy on O (40% on O3 and 12% on O1), 24% on Ca and 17% on Ge. Under 40 cm⁻¹ the fit can be off by tens of cm⁻¹, and can hide a weak instability. A mode can be low because its atoms are heavy, so these shares needn't show which atom is held most loosely.", "At 300 K its phonons are strongly damped. Heat then also shifts their frequencies, which is left out, and can change the value by a third or more.", "A separate calculation of its harmonic spectrum, by frozen waves, found no imaginary mode at its own wavevectors."]}, "run_times": {"this_property": ["Drawing of randomly displaced supercells: 2 s on 4 vCPUs (AMD EPYC).", "r²SCAN single point, 52 runs: from 7 s (120 atoms, 2 k-points) to 54 s (120 atoms, 4 k-points) on 16 vCPUs, summing to 16 min.", "r²SCAN single point, 10 runs: from 25 s (72 atoms, 4 k-points) to 37 s (96 atoms, 2 k-points) on 4 vCPUs (Intel Xeon), summing to 5.5 min.", "r²SCAN DFPT permittivity and Born charges with their ground state (24 atoms, 45 k-points, further k-points of its own for the field's response): 23 s on 16 vCPUs (Intel Xeon).", "phono3py and FourPhonon, phonon Boltzmann transport with three-phonon scattering and randomly sampled four-phonon processes, after a fit of force constants to given forces (24 atoms, 225 three-phonon q-points): 4.8 min on 16 vCPUs (AMD EPYC).", "Together these used 5.9 vCPU-hours."]}}